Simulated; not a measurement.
{"formula": "Na3Li(SO4)2·6H2O", "space_group": "R3c", "property": "the elastic constants, and the bulk, shear and Young's moduli, in a hybrid", "method": {"name": "small strains in a hybrid, starting from the crystal as relaxed in r²SCANh", "program": "dft", "run_in": "r²SCANh", "as_run": ["The DFT code strained the relaxed crystal in r²SCANh. Its stresses are corrected for a coarse k-mesh by runs of r²SCAN."], "in_general": "The crystal is strained slightly along each independent direction, in the hybrid that relaxed it and its own magnetic order. Each cell's atoms are relaxed on a coarse k-mesh, and r²SCAN's change of stress on a fine one corrects for that, except in a magnetic or correlated insulator, or where a strain nearly closes r²SCAN's gap. The moduli are Hill's means at 0 K. The DFT code relaxes the crystal and each strained cell's atoms, and gives the stresses. Our own scripts combine them and fit the constants."}, "notes": ["The DFT code strained the relaxed crystal in r²SCANh. Its stresses are corrected for a coarse k-mesh by runs of r²SCAN."], "structure": {"cell": {"a": 8.36, "c": 29.971}, "sites": [["Na", "18b", 0.0296, 0.2636, 0], ["Li", "6a", 0, 0, 0.2604], ["H", "18b", 0.0025, 0.3281, 0.8744], ["H", "18b", 0.0388, 0.4382, 0.4591], ["H", "18b", 0.1004, 0.34, 0.4249], ["H", "18b", 0.1487, 0.4564, 0.2395], ["S", "6a", 0, 0, 0.1491], ["S", "6a", 0, 0, 0.3985], ["O", "6a", 0, 0, 0.1976], ["O", "6a", 0, 0, 0.4477], ["O", "18b", 0.0606, 0.1886, 0.3816], ["O", "18b", 0.1211, 0.4271, 0.208], ["O", "18b", 0.1449, 0.4284, 0.4496], ["O", "18b", 0.1854, 0.4867, 0.2985]], "relaxed_in": "r²SCANh", "starting_structure": "a calculated one from the Open Quantum Materials Database"}, "values": {"bulk_modulus_in_GPa": 34, "shear_modulus_in_GPa": 16, "Young's_modulus_in_GPa": 42}, "notes_on_the_results": {"notes": ["Elastic constants in GPa (atoms relaxed under strains of about 1%, x along a and y in the plane of a and b): C₁₁ = 58.2, C₁₂ = 23.8, C₁₃ = 21.4, C₃₃ = 58.7, C₄₄ = 14.7, C₁₄ = −2.3.", "A polycrystal, by Hill's mean: bulk modulus 34.3 GPa, shear modulus 16.3 GPa, Young's modulus 42.2 GPa, Poisson's ratio 0.29.", "Held at the hybrid's lattice and not its own, and with its atoms relaxed, r²SCAN gives a bulk modulus of 34.9 GPa and a shear modulus of 16.2 GPa."]}, "run_times": {"this_calculation": ["r²SCAN relaxation in a fixed cell for the elastic constants, 5 runs (64 atoms, 36 k-points): from 29 s to 1.8 min (both of those: 6 steps) on 16 vCPUs, summing to 5.5 min.", "r²SCANh relaxation in a fixed cell for the elastic constants, 4 runs (64 atoms, 4 k-points): from 14 s (2 steps) to 47 s (5 steps) on 16 vCPUs, summing to 1.7 min.", "r²SCAN single point for the elastic constants, 4 runs (64 atoms, 4 k-points): 9 to 10 s each on 4 vCPUs (AMD EPYC), summing to 37 s.", "r²SCAN single point for the elastic constants, 4 runs (64 atoms, 36 k-points): 13 to 25 s each on 16 vCPUs, summing to 76 s.", "Together these used 2.3 vCPU-hours."]}}